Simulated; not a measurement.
{"formula": "Cu2InGaTe4", "space_group": "I-42m", "property": "surface energy and band edges", "of": {"face": "(1 0 1)", "termination": "half a plane of In, with Te at 0.68 Å beneath it as cut"}, "method": {"name": "r²SCAN+rVV10 on a slab, with HSE06 for the band edges that are marked so", "program": "dft", "known_error": "In our tests on ten faces, ionisation energies were on average 0.4 eV off in HSE06 and 0.8 in r²SCAN, and up to 1.1 and 1.7 too low (MgO), and seven faces' affinities 0.3 and 0.4 eV off on average, and up to 0.9 and 1.2; the surface energy is untested."}, "notes": ["The band edges given are the crystal's own.", "The surface stress is rough: in our test on one face of a metal, it went from 0.8 to 1.9 N/m with the mesh and the thickness.", "The cut leaves half of one plane on each side, and a face that ends in a whole plane can have very different values.", "The cut breaks 4.8 Cu–Te (2.56 Å) and 4.8 In–Te (2.81 Å) bonds per nm², for the two new faces together.", "The slab is bare and stoichiometric. A learned potential (PET-OMat) chose its cut and starting positions, from which r²SCAN+rVV10 relaxed it, with its middle held. A reconstruction may have been missed.", "The remaining notes are on the crystal's structure and ground state.", "The ground state's two gaps alone don't show whether spin–orbit coupling has inverted the bands.", "r²SCAN+rVV10 puts Cu's and Ag's filled d levels too high, so such a compound's gap is typically 0.6 to 1.1 eV too narrow, and can close.", "With spin–orbit coupling a gap in r²SCAN+rVV10 is usually too narrow, unless the bands are inverted, so it needn't be nearer the real one than the gap without."], "caution": "Some of these results are doubtful; see the notes after them.", "values": {"surface_energy_J_per_m2": 0.67, "ionisation_energy_eV": 4.99, "electron_affinity_eV": 4.69, "ionisation_energy_hse06_eV": 5.22, "electron_affinity_hse06_eV": 4.39, "work_function_eV": 5.04, "gap_at_face_eV": 0.0, "tensile_surface_stress_averaged_over_directions_N_per_m": 1.0, "outer_atoms_move_out_from_slab_middle_A": {"In": -0.69}}, "structure": {"cell": {"a": 6.108, "c": 12.145}, "sites": [["Cu", "4d", 0, 0.5, 0.25], ["In", "2a", 0, 0, 0], ["Ga", "2b", 0, 0, 0.5], ["Te", "8i", 0.2376, 0.2376, 0.3631]], "relaxed_in": "r²SCAN+rVV10", "starting_structure": "a calculated one from the Alexandria database", "slab": {"atoms": 64, "thickness_A": 21.8, "surface_cell": {"a": 6.11, "b": 13.59, "gamma": 90.0}}}, "ground_state": {"method": "r²SCAN+rVV10", "program": "dft", "energy_above_hull_meV_per_atom": 4, "magnetic_order": "none"}, "notes_on_the_results": {"notes": ["Relaxing moves In atoms by up to 1.7 Å, so the values are of a face that has rearranged, and may no longer end as it was cut.", "The face has states of its own at the Fermi level. Moments or a larger reconstruction could open a gap and lower the energy.", "HSE06 was run on a mesh that is coarse for a slab with no gap, so its band edges are less sure.", "The values leave out spin–orbit coupling, which takes the crystal's gap from 0.29 to 0.12 eV, and can move both band edges. If it inverts the bands, the real face may have states that cross the gap.", "Another cut of this face gives 0.68 J/m², as the mean of its two sides."]}, "run_times": {"this_property": ["The learned potential PET-OMat, first guess at the structure, which DFT may not use (8 atoms): 10 s on 4 vCPUs (AMD EPYC).", "The learned potential PET-OMat, screening and relaxations of candidate slabs, 3 runs (at most 128 atoms): from 52 s (1 face) to 5.2 min (13 faces) on 16 vCPUs (AMD EPYC), summing to 7.1 min.", "r²SCAN+rVV10 relaxation in a fixed cell, 11 runs (cell with vacuum): from 25 s (24 atoms, 12 k-points, 6 steps) to 11 min (80 atoms, 15 k-points, 10 steps) on 16 vCPUs, summing to 41 min.", "r²SCAN+rVV10 single point, 22 runs: from 21 s (24 atoms, 12 k-points, cell with vacuum) to 15 min (80 atoms, 32 k-points, cell with vacuum) on 16 vCPUs, summing to 74 min.", "r²SCAN+rVV10 single point, 4 runs: from 19 s (8 atoms, 128 k-points) to 44 s (24 atoms, 9 k-points, cell with vacuum) on 4 vCPUs (Intel Xeon), summing to 2.2 min.", "r²SCAN+rVV10 single point with band energies (32 atoms, 25 k-points, bands at 16 k-points, cell with vacuum): 87 s on 16 vCPUs (Intel Xeon).", "r²SCAN+rVV10 single point with band energies (8 atoms, 75 k-points, bands at 1 k-point): 14 s on 4 vCPUs (Intel Xeon).", "HSE06 single point with band energies, 2 runs (8 atoms, 75 k-points): 39 s (bands at 2 k-points) and 45 s (bands at 3 k-points) on 16 vCPUs (AMD EPYC).", "HSE06 single point (8 atoms, 75 k-points): 42 s on 16 vCPUs (AMD EPYC).", "HSE06 single point, 4 runs (cell with vacuum): from 40 s (24 atoms, 9 k-points) to 27 min (48 atoms, 6 k-points) on 16 vCPUs, summing to 41 min.", "Together these used 45 vCPU-hours.", "These runs were for 5 cuts of its faces together."]}}